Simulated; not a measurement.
{"molecule": "TiF(OH)", "what": "The cross section and rate for the ionisation of fluoro(hydroxo)titanium by electrons, with its polarisability, in the gas", "formula": "HFOTi", "ligands": {"OH": "hydroxo"}, "about": "Each species is calculated as one molecule in vacuum, in its lowest form found. Molecules are chosen to fill series, and some have never been made.", "series": ["The ions of MF(OH), in the gas", "The ions of Ti(OH)X, in the gas", "The ions of TiFX, in the gas", "The ions of TiFₙ(OH), in the gas", "The ions of TiF₂₋ₙ(OH)ₙ, in the gas", "The ions of TiF(OH)ₙ, in the gas"], "method": {"structure": "The lowest form found of the neutral, a triplet, from starts that the learned potential OrbMol-v2 proposed. It was relaxed in ωB97X-D3(BJ), in PySCF.", "cross_section": "The binary-encounter-Bethe (BEB) model of Kim and Rudd (Phys. Rev. A 50, 3954), a formula with no fitted constant, on the binding and kinetic energies of Hartree–Fock orbitals from PySCF 2.15.1. Those are in def2-TZVP. The level with the largest share (98%) of the orbital that ωB97X-D3(BJ)'s ion lacks is moved to ωB97M-V's vertical ionisation energy, as is any that lies above that, and the others keep Hartree–Fock's energies, which are often too deep. The rates depend strongly on those levels, so they're rougher than the peak. It's the total over all the ions that a collision gives, but leaves out excitation followed by autoionisation. Orbitals of like energies are listed together. Atoms beyond Ne have that basis uncontracted, and SBKJC core potentials, after Huo and Kim (Chem. Phys. Lett. 319, 576). Ionisation from those cores is left out.", "on_G₀W₀'s_levels": "The same sum, on ωB97X-D3(BJ)'s orbitals in that basis, with their binding energies from PySCF's G₀W₀ (density-fitted, by analytic continuation), and with no level moved. Each estimates a band of the photoelectron spectrum, without spin–orbit coupling, though beyond about 20 eV a real band often breaks up into satellites. Levels that DFT puts deeper than 40 eV only keep DFT's energies, and are marked so. A level's make-up is Löwdin's, in the free atoms' orbitals. Each spin has levels of its own, which only roughly stand for the ion's multiplets.", "dipole_and_polarisability": "ωB97M-V without its VV10 term, in PySCF, with all electrons in x2c-TZVPPall and diffuse functions. The polarisability is the electronic part alone, from the dipole in small static fields."}, "checks_against_measurements": ["On 1 measured peak cross section of a transition metal's compound, BEB on Hartree–Fock's levels is off by 0.30 Å² (2.0%), but that is too few to judge. BEB on G₀W₀'s levels is off by 9.7%.", "The rates, and the cross sections away from the peak, aren't checked.", "On 23 measured first photoelectron bands of transition metals' compounds (mostly closed shells), G₀W₀ is off by a mean of 0.25 eV (2.6%) and at most 0.7 eV, which passes the limit of 5% that was set beforehand. Their deeper levels aren't checked.", "On 16 measured polarisabilities (of hydrides, halides, three metallocenes and OsO4), ωB97M-V is off by a mean of 0.31 Å³ (3.6%), which passes the limit of 6% that was set beforehand, as do its trends. It had no case like this one, so this counts as unchecked."], "vertical_ionisation_energy_eV": {"ωB97M-V": 7.44, "PBE0-D3(BJ)": 7.51, "r²SCAN-D4": 7.48, "B2GP-PLYP-D3(BJ)": 7.47, "CCSD(T)": 7.49}, "Hartree–Fock_orbitals_[binding_eV,kinetic_eV,electrons]": [[8.1, 46.5, 1, "moved to the ionisation energy"], [12.3, 100.3, 1], [13.4, 62.7, 1], [13.5, 57.4, 3], [15.9, 79.4, 4], [16.3, 83.1, 2], [18.5, 59.1, 2], [34.7, 75.4, 2], [40.2, 106.5, 2], [48.0, 65.9, 2], [49.3, 64.0, 1], [51.8, 65.3, 3], [78.8, 37.0, 1], [81.6, 37.1, 1], [558.7, 794.4, 2], [713.4, 1013.4, 2]], "BEB_cross_section_Å²": {"8 eV": 0.0569, "10 eV": 0.269, "12 eV": 0.458, "15 eV": 0.873, "20 eV": 1.98, "30 eV": 3.77, "50 eV": 5.4, "70 eV": 6.03, "100 eV": 6.22, "200 eV": 5.45, "500 eV": 3.48, "1000 eV": 2.19}, "its_peak": {"eV": 97, "Å²": 6.23}, "BEB_rate_coefficient_for_Maxwellian_electrons_m³_per_s": {"kT = 2 eV": {"value": 2.9e-16, "with_the_methods'_highest_and_lowest_ionisation_energies": [2.7e-16, 2.9e-16]}, "kT = 3 eV": {"value": 1.6e-15, "with_the_methods'_highest_and_lowest_ionisation_energies": [1.5e-15, 1.6e-15]}, "kT = 5 eV": {"value": 8.2e-15, "with_the_methods'_highest_and_lowest_ionisation_energies": [8e-15, 8.2e-15]}, "kT = 10 eV": {"value": 3.9e-14, "with_the_methods'_highest_and_lowest_ionisation_energies": [3.9e-14, 3.9e-14]}}, "on_G₀W₀'s_levels": {"G₀W₀_levels_[binding_eV,kinetic_eV,electrons,make-up]": [[7.3, 51.7, 1, "49% Ti 4s, 45% Ti 3d"], [8.8, 104.3, 1, "91% Ti 3d"], [12.1, 59.6, 4, "89% O 2p"], [13.9, 80.3, 4, "91% F 2p"], [14.3, 85.9, 2, "85% F 2p"], [17.0, 60.5, 2, "65% O 2p"], [30.1, 76.1, 2, "74% O 2s"], [34.6, 108.2, 2, "90% F 2s"], [42.9, 64.6, 3, "98% Ti 3p", "DFT's"], [44.5, 64.8, 3, "98% Ti 3p", "DFT's"], [68.1, 36.6, 1, "99% Ti 3s", "DFT's"], [69.7, 36.8, 1, "99% Ti 3s", "DFT's"], [522.6, 793.8, 2, "100% O 1s", "DFT's"], [672.1, 1012.9, 2, "100% F 1s", "DFT's"]], "BEB_cross_section_Å²": {"8 eV": 0.0652, "10 eV": 0.313, "12 eV": 0.57, "15 eV": 1.31, "20 eV": 2.77, "30 eV": 4.76, "50 eV": 6.6, "70 eV": 7.27, "100 eV": 7.43, "200 eV": 6.41, "500 eV": 4.06, "1000 eV": 2.54}, "its_peak": {"eV": 92, "Å²": 7.44}, "BEB_rate_coefficient_for_Maxwellian_electrons_m³_per_s": {"kT = 2 eV": 3.7e-16, "kT = 3 eV": 2.1e-15, "kT = 5 eV": 1.1e-14, "kT = 10 eV": 5.1e-14}, "agreement": "Its first level, at 7.33 eV, is 1% below ωB97M-V's vertical ionisation energy. Its peak is 19% above that on Hartree–Fock's levels, and its rate at kT = 3 eV is 35% above theirs."}, "in_ωB97M-V": {"dipole_moment_D": 2.24, "mean_polarisability_Å³": 8.52}, "atoms_in_ωB97X-D3(BJ)_Å": "Ti 0.000 0.000 0.000; F -1.598 0.598 -0.649; O 1.302 -1.253 0.157; H 1.824 -2.047 0.078", "run_times": ["ωB97X-D3(BJ) relaxations of a neutral species, with its vibrations, and its single points in four functionals and with spin–orbit coupling, and its ions at that structure, its Hartree–Fock orbitals and its dipole in small fields, in PySCF (4 atoms): 471 s on 4 vCPUs (AMD EPYC).", "ωB97X-D3(BJ) single points of a neutral and its cation, with the neutral's Hartree–Fock orbitals and G0W0 levels, in PySCF (4 atoms): 28 s on 4 vCPUs (Intel Xeon)."]}